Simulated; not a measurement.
{"material": "amorphous Zn₆₅In₁₄Ge₁₃Si₈ oxide", "nominal_atomic_percent": {"Ge": 5.7, "In": 6.14, "O": 56.14, "Si": 3.51, "Zn": 28.51}, "how_its_cells_were_made": "The learned potential PET-MAD-S 1.6 cooled 6 melts of about 99 atoms (starting temperature 2500 to 2800 K) at 55 to 61 K/ps, with its pressure corrected to DFT's, to 45% of their starting temperature, and then to 300 K in a few ps. VASP, in r²SCAN+rVV10 without spin, then relaxed each glass's atoms and volume at 0 K. Springs kept the hot anions from pairing. So fast a quench leaves more disorder than a real glass has, and the composition may really crystallise or unmix.", "cell": "Number 6 of 6. One cell's values scatter about the glass's.", "atoms_in_the_cell": {"Ge": 6, "In": 6, "O": 58, "Si": 4, "Zn": 29}, "structure": {"method": "A learned potential's quench, last relaxed in r²SCAN+rVV10 by our DFT code.", "cubic_cell_side_angstrom": 10.828, "positions_angstrom": {"Ge": [[2.51, 2.23, 6.3], [4.73, 6.85, 3.9], [4.98, 10.58, 9.77], [8.8, 2.38, 7.34], [6.74, 6.62, 6.22], [6.21, 1.84, 3.48]], "In": [[9.68, 5.71, 4.07], [9.13, 5.98, 7.77], [2.01, 4.78, 3.78], [4.26, 4.93, 6.89], [6.76, 4.73, 2.03], [7.52, 1.31, 9.63]], "O": [[5.44, 6.33, 2.35], [1.89, 2.04, 7.93], [9.62, 1.95, 8.84], [9.48, 1.93, 5.81], [2.64, 3.16, 2.54], [2.36, 6.31, 2.31], [3.8, 5.63, 4.72], [8.53, 4.06, 7.04], [4.45, 7.4, 10.78], [3.94, 8.36, 3.51], [6.09, 9.28, 9.41], [4.53, 0.76, 8.44], [10.75, 4.03, 3.31], [7.67, 7.85, 0.41], [1.91, 0.35, 2.2], [6.23, 7.46, 4.7], [4.9, 3.85, 8.76], [6.52, 9.31, 2.58], [0.79, 6.34, 4.65], [4.88, 0.7, 3.3], [2.95, 2.17, 10.82], [3.7, 9.92, 0.03], [0.85, 9.4, 3.9], [3.45, 8.72, 8.63], [8.42, 10.81, 0.07], [6.16, 4.97, 6.02], [7.52, 7.53, 7.56], [2.55, 0.83, 5.23], [10.54, 0.95, 3.62], [5.48, 3.22, 2.67], [1.58, 3.44, 5.43], [10.44, 10.05, 1.63], [0.15, 10.55, 6.71], [10.28, 2.68, 0.83], [8.11, 4.19, 3.54], [8.59, 9.93, 8.24], [7.32, 3.33, 10.16], [10.24, 7.27, 0.47], [5.24, 4.5, 0.41], [2.37, 5.42, 7.54], [6.59, 2.04, 5.14], [10.24, 4.98, 9.21], [7.68, 1.5, 2.56], [1.97, 4.88, 0.01], [4.15, 2.79, 6.42], [1.86, 8.01, 10.73], [8.48, 5.32, 0.96], [5.47, 10.03, 6.1], [8.82, 7.16, 2.75], [0.67, 10.77, 10.05], [10.68, 7.33, 7.55], [8.49, 6.28, 5.64], [2.51, 8.3, 5.86], [6.75, 5.72, 9.34], [7.23, 1.57, 7.62], [5.08, 6.97, 7.11], [5.84, 0.82, 0.07], [8.49, 9.44, 5.33]], "Si": [[0.53, 10.57, 2.84], [8.81, 6.92, 1.12], [6.06, 4.36, 9.79], [3.29, 8.43, 10.17]], "Zn": [[1.44, 6.83, 6.56], [10.13, 0.81, 0.38], [7.23, 9.6, 6.88], [4.22, 2.88, 1.24], [7.46, 3.79, 5.35], [1.66, 9.97, 5.69], [9.26, 3.94, 10.42], [7.12, 10.76, 1.51], [0.22, 9.03, 0.05], [4.12, 8.71, 6.83], [9.61, 0.1, 5.2], [7.87, 8.52, 3.8], [0.05, 2.61, 4.67], [1.08, 6.41, 0.84], [3.58, 2.42, 9.0], [8.05, 9.13, 9.84], [1.99, 7.81, 3.84], [5.18, 9.78, 4.12], [9.27, 2.79, 2.56], [1.29, 5.01, 9.0], [9.92, 8.99, 7.21], [0.39, 0.77, 8.31], [5.83, 7.35, 8.92], [5.48, 1.23, 6.63], [1.39, 3.23, 0.96], [5.85, 8.02, 1.28], [3.69, 5.77, 0.88], [3.03, 1.41, 3.39], [2.23, 0.41, 0.29]]}}, "density": {"method": "The volume that VASP's r²SCAN+rVV10 gave after the learned potential's quench.", "known_error": "It was 4% from the measured density (root mean square) in 45 oxide glasses and dense films.", "g_per_cm3": 5.31}, "thermal_conductivity": {"method": "Calculated by the harmonic theory of Allen and Feldman, in r²SCAN+rVV10 without spin, by our plane-wave PAW DFT code. That relaxed the cell's atoms again at its volume, to 0.003 eV/Å, and found its force constants by perturbation theory, at 500 eV and Γ. They were interpolated to 4×4×4 wavevectors, with the long-ranged forces of the Born charges. A mode's diffusivity sums its couplings to the others by the heat flux, and we gave that sum's delta function a Gaussian's standard deviation of 0.97 meV, which is four spacings of the lower half of the modes. The modes have Bose–Einstein statistics, and the structure is frozen at every temperature. Anharmonicity, the long free paths of sound waves, any electrons' heat and a film's interfaces are left out.", "known_error": "It usually reads low, and it failed its check on films. For about 55 bulk oxide glasses at room temperature, it gave a median 0.8 of the measured value, and 0.65 to 1.1 for eight in ten. About a quarter of those were measured as diffusivities, which we multiplied by our own heat capacities. For 19 oxide and nitride films the median was 0.8 too, but that range was 0.5 to 1.6, and it predicted the changes between one laboratory's films no better than assuming none. In–Zn and In–Ga–Zn oxides read 0.45 to 0.75, and no oxide of Hf or Zr could be checked. Other temperatures are nearly unchecked, and the cold values can be much lower still, as Si₃N₄'s was at 100 K.", "at_300_k_w_per_m_k": 0.723, "along_x_y_and_z_at_300_k_w_per_m_k": [0.752, 0.72, 0.698], "by_temperature_w_per_m_k": {"100 K": 0.446, "150 K": 0.563, "200 K": 0.639, "250 K": 0.689, "300 K": 0.723, "400 K": 0.765, "500 K": 0.788, "600 K": 0.801}}, "dielectric_response": {"method": "Perturbation theory in r²SCAN+rVV10 by our DFT code, on a shifted 2×2×2 mesh, with the ions' part from the harmonic modes at Γ. One soft mode can dominate that part in a cell.", "known_error": "These weren't themselves checked against measurements. In 356 oxide cells both constants were a median 2% above those of a method in VASP, whose static constant erred by about 25% against measured oxides. That one was 1.6 to 1.8 times too high for five of nine films with much La or Zr, and only 0.4 to 0.6 of the four highest measured constants, those of Nb₂O₅, SrTa₂O₆, LaLuO₃ and a bismuth borate.", "electronic_dielectric_constant": 3.77, "static_dielectric_constant": 11.7, "mean_born_charges_e": {"Ge": 3.22, "In": 3.18, "O": -1.95, "Si": 3.18, "Zn": 2.13}}, "run_times": ["r²SCAN+rVV10 relaxation, perturbation theory with a field and Allen–Feldman sums in our DFT code (103 atoms): 613 s on 16 vCPUs (AMD EPYC)."]}